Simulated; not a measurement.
{"formula": "La2MgPd4Sb3", "space_group": "P-4m2", "property": "Mössbauer parameters", "of": {"nucleus": "121Sb"}, "method": {"name": "r²SCAN", "program": "dft", "known_error": "In our tests its isomer shifts missed 16 measured ones by 0.5 mm/s on average, and its quadrupole couplings missed 83 measured ones of various elements, three of them Sb's, by 10% in the median."}, "notes": ["The parameters are for atoms at rest. Velocities are for the γ ray of 37.13 keV. The coupling is eQVzz, for the ground level's tabulated quadrupole moment Q of −543 mb (Stone, IAEA, INDC(NDS)-0833, 2021). A site's number counts its element's sites in the structure's order.", "The isomer shift is against InSb, from the density at the nucleus by a straight line that is fitted to the measured shifts of 16 sites. In our tests that line put InSb itself at +0.47 mm/s, and not at zero. How well it ranks similar crystals hasn't been tested.", "Spin–orbit coupling is left out, which can move the gradients at and beside Sb. In our tests it moved some heavy elements' by next to nothing, and Bi's in Bi₂Se₃ by over half.", "Where the asymmetry is near 1, the signs and Vzz's axis say little."], "values": {"sites": {"Sb1": {"isomer_shift_mm_per_s": 2.07, "quadrupole_coupling_mm_per_s": 2.19, "Vzz_1e21_V_per_m2": -5.0, "asymmetry": 0, "Vzz_axis": "along c"}, "Sb2": {"isomer_shift_mm_per_s": 1.88, "quadrupole_coupling_mm_per_s": -2.34, "Vzz_1e21_V_per_m2": 5.33, "asymmetry": 0.96, "Vzz_axis": "along c (towards a neighbouring Pd)"}}, "mean_isomer_shift_mm_per_s": 1.94}, "structure": {"cell": {"a": 4.52, "c": 10.939}, "sites": [["La", "2g", 0, 0.5, 0.2649], ["Mg", "1a", 0, 0, 0], ["Pd", "1c", 0.5, 0.5, 0.5], ["Pd", "1d", 0, 0, 0.5], ["Pd", "2g", 0, 0.5, 0.8707], ["Sb", "1b", 0.5, 0.5, 0], ["Sb", "2g", 0, 0.5, 0.6334]], "relaxed_in": "r²SCAN", "starting_structure": "a calculated one from the Alexandria database"}, "ground_state": {"method": "r²SCAN", "program": "dft", "energy_above_hull_meV_per_atom": 31, "magnetic_order": "none"}, "notes_on_the_results": {"notes": ["By Löwdin's projections, Sb1's valence shell holds 1.58 s and 3.92 p electrons, of which the p orbital along the axis of Vzz holds 1.28 electrons, and the two across it 1.32 each on average; Sb2's valence shell holds 1.51 s and 3.64 p electrons, of which the p orbital along the axis of Vzz holds 1.18 electrons, and the two across it 1.23 each on average. These counts move charge from anions to cations, so they compare only between sites with like neighbours, and to about 0.03 electron. In our tests an imbalance of under 0.2 electron followed the gradient poorly. In a few test crystals an s electron was worth about −19 mm/s of shift, and a p electron +1."]}, "run_times": {"this_property": ["r²SCAN single point with electric field gradients (10 atoms, 1,690 k-points): 38 s on 16 vCPUs (AMD EPYC).", "r²SCAN single point with electric field gradients (10 atoms, 784 k-points): 52 s on 4 vCPUs (AMD EPYC).", "r²SCAN single point (10 atoms, 384 k-points): 51 s on 4 vCPUs (AMD EPYC).", "Together these used 17 vCPU-minutes."]}}